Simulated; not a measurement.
{"formula": "BaNiO3", "space_group": "P6_3/mmc", "property": "lattice thermal conductivity", "of": {"temperature_K": 300}, "method": {"name": "harmonic phonons by finite displacements in r²SCAN+U", "program": "Our DFT code for the forces and phonopy 4.13 for the interpolation, with our own scripts for the force constants and sums", "known_error": "In our tests of r²SCAN, 11 of 136 crystals with a measured structure had an imaginary mode, and in 7 crystals whose lowest mode was at 20i to 73i cm⁻¹, VASP's lay within 9 cm⁻¹ of it."}, "notes": ["The remaining notes are on the crystal's structure and ground state.", "In a compound of low-spin Fe, Co or Ni without moments, the gap in r²SCAN+U can be too wide as well as too narrow."], "values": {"conductivity_W_per_m_K": null}, "structure": {"cell": {"a": 5.65, "c": 4.779}, "sites": [["Ba", "2c", "1/3", "2/3", 0.25], ["Ni", "2a", 0, 0, 0], ["O", "6h", 0.8532, 0.7064, 0.25]], "relaxed_in": "r²SCAN+U (U = 2.4 eV on Ni)", "starting_structure": "a measured one from the Crystallography Open Database"}, "ground_state": {"method": "r²SCAN+U", "program": "our DFT code", "energy_above_hull_meV_per_atom": 0, "magnetic_order": "none"}, "notes_on_the_results": {"notes": ["No conductivity was calculated, since the Boltzmann equation needs every phonon to be real.", "There are imaginary modes at 1 of the 6 wavevectors that were calculated. The lowest calculated mode is 18i cm⁻¹ at M. It has 54% of its kinetic energy on Ni and 46% on O, and moves the atoms mostly along c. So the crystal would probably distort at 0 K, unless zero-point motion prevents it. Heat can make such a structure stable, which harmonic phonons can't show."]}, "run_times": {"this_property": ["Our DFT code, r²SCAN+U single point (10 atoms, 288 k-points): 15 s on 4 vCPUs (AMD EPYC).", "Our DFT code, r²SCAN+U single point, 26 runs: from 10 s (10 atoms, 288 k-points) to 49 s (40 atoms, 72 k-points) on 16 vCPUs, summing to 11 min.", "Our DFT code, r²SCAN+U DFPT permittivity and Born charges with their ground state (10 atoms, 150 k-points, 6×6×6 k-mesh for the field's response in a reduced basis, 10×10×10 k-mesh for the sum of the electric susceptibility): 2.0 min on 16 vCPUs (Intel Xeon).", "phonopy, phonon spectrum and thermal properties from given force constants (10 atoms): 3 s on 4 vCPUs (AMD EPYC).", "phonopy, phonon density of states from given force constants (10 atoms): 2 s on 4 vCPUs (AMD EPYC).", "Together these used 3.6 vCPU-hours."]}}